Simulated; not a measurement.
{"material": "WSi₂ on BeTe(110)", "family": "semiconductors under one contact", "design": {"semiconductor": "BeTe", "face": "(110)", "contact": "WSi2"}, "name": "WSi₂ on BeTe(110)", "semiconductor": "BeTe", "semiconductor_face": "(110)", "contact": "WSi2", "contact_structure": "MoSi₂ type", "contact_space_group": "I4/mmm", "spin": "none, so any magnetic order is left out", "terminating_element": null, "segregated_element": null, "method": "Periodic cells of alternating semiconductor and contact, each with two interfaces and its own orientation of the contact, which takes the strain. The learned potential PET-MAD chose each cell's endings and arrangement. Our DFT code then relaxed all but the semiconductor's middle in r²SCAN (PAW, 480 eV). A barrier joins r²SCAN's Fermi level to the bulk's HSE06 band edges through the electrostatic potential in that middle, with spin–orbit coupling in the valence edge. It and the interface energy are means of the cell's two interfaces. The interface energy is against the bulk semiconductor and the strained contact, whose strain energy is the learned potential's, at the chemical potentials given, which are in the middle of any range that is left free, and against the pure element for any added atoms. That with no reservoir has each cell at the potentials that favour it least, of those that the two crystals allow. A relaxation has settled once its forces are under 0.12 eV/Å and the next step promises under 0.03 eV, or once they are under 0.35 eV/Å and two steps have gained under 0.03 eV.", "check_against_measurements": {"summary": "The calculated electron barriers were compared with 84 published values, for cleanly laid metals and a few silicides on 16 semiconductors, and their difference between two semiconductors under one contact was 0.42 eV off (root mean square), or 0.38 eV without two partly finished cases. Diamond, SiC, GaN and ZnO were then set aside, as their barriers had been 0.6 to 1.2 eV off in separate checks of changing the contact, and on the other eleven it was 0.30 eV off, against 0.58 eV for predicting none, with barriers that were 0.16 eV too low on average, and nearly 0.4 eV on ZnS, ZnTe and CdTe. The difference between two contacts on one III–V crystal was worse than predicting none, and so was that between two nitrides or other such compounds on Si or Ge. On Ge, counting a later comparison, six of the seven contacts that were calculated under 0.35 eV measure 0.49 to 0.60. The ordered alloys, InAs, GaSb, AlSb, AlP, BP, BAs, BeTe, CdSe, the polar faces of CdS, compound contacts on any of these but Si and Ge, hole barriers, interface energies and the effect of changing the face are unchecked.", "properties": {"electron barrier": {"bar": "missed, with an error in a change of 0.42 eV, against a bar of 0.40 and 1.50 for predicting no change, once two partly finished cases are counted", "least_change_taken_as_resolved": "0.45 eV"}}, "failed": {"a barrier's change between two contacts on one III–V crystal": "an error in a change of 0.22 eV, against a bar of 0.40 and 0.17 for predicting no change", "a barrier's change between two nitrides or other such compounds on Si or Ge": "an error in a change of 0.36 eV, against a bar of 0.40 and 0.26 for predicting no change"}}, "notes": ["every interface is clean and at 0 K; the search lets the outer 3 to 4 Å of each crystal mix, which for a reactive metal can take up most or all of the contact, as that may be only 11 Å thick", "the search is short and can miss the lowest arrangement, and the barriers have no image lowering or band bending", "the k-mesh is shifted to leave out the zone's centre, so states at a band's very edge aren't sampled; a negative barrier means that the Fermi level lies in the band, and its size is rough", "VASP supplied the band edges' small steps from the k-mesh to the true extrema, and the spin–orbit shift"], "caution": "Some of these results are doubtful; see the notes after them.", "electron_barrier_eV": 1.75, "hole_barrier_eV": 0.66, "hse06_band_gap_eV": 2.41, "interface_energy_J_per_m2": 2.19, "interface_energy_with_no_reservoir_J_per_m2": 2.29, "values_are": "means over the cells", "cells_without_a_result": 0, "barrier_standard_error_eV": 0.07, "barrier_standard_error_is": "from the 0.14 eV by which such a contact's cells usually scatter", "chemical_potentials_against_the_elements_eV": {"Be": -0.47, "Te": -0.47, "W": -0.47, "Si": -0.23}, "cells": [{"contact_face": "(110)", "contact_strains_percent": [2.0, 0.2], "area_angstrom2": 90.6, "formula": "Be50Si60Te52W30", "electron_barrier_eV": 1.69, "hole_barrier_eV": 0.72, "interface_energy_J_per_m2": 2.16, "k_mesh": [4, 2, 1], "largest_force_eV_per_angstrom": 0.1, "relaxation_settled": true, "thickest_mixed_layer_angstrom": 0.0, "contact_atoms": 90, "contact_atoms_over_3.6_angstrom_from_the_semiconductors": 62, "structure_from_the_learned_potential": {"lattice_angstrom": [[-8.005, 0.0, 0.0], [-4.002, -11.32, 0.0], [-2.039, 3.386, 40.015]], "species": ["Si", "Si", "Si", "Si", "Si", "Si", "Si", "Si", "Si", "W", "W", "Si", "W", "W", "W", "W", "Si", "W", "W", "Si", "Si", "Si", "W", "W", "Si", "Si", "Si", "Si", "Si", "Si", "Be", "Be", "Be", "Te", "Te", "Te", "Te", "Te", "Te", "Te", "Te", "Be", "Be", "Be", "Be", "Be", "Be", "Be", "Be", "Te", "Te", "Te", "Te", "Te", "Te", "Te", "Te", "Be", "Be", "Be", "Be", "Te", "Te", "Te", "Te", "Be", "Be", "Be", "Be", "Te", "Te", "Te", "Te", "Be", "Be", "Be", "Be", "Te", "Te", "Te", "Te", "Be", "Be", "Be", "Be", "Te", "Te", "Te", "Te", "Be", "Be", "Be", "Be", "Te", "Te", "Te", "Te", "Be", "Be", "Be", "Be", "Te", "Te", "Te", "Te", "Be", "Be", "Be", "Be", "Te", "Te", "Te", "Te", "Be", "Be", "Be", "Be", "Be", "Be", "Be", "Be", "Te", "Te", "Te", "Te", "Te", "Te", "Te", "Te", "Be", "Be", "Be", "Si", "Si", "Si", "Si", "Si", "Si", "W", "Si", "W", "Si", "Si", "W", "W", "Si", "W", "W", "W", "W", "Si", "W", "W", "Si", "Si", "Si", "Si", "Si", "Si", "Si", "Si", "Si", "Si", "Si", "Si", "Si", "Si", "W", "W", "W", "W", "W", "Si", "Si", "Si", "Si", "Si", "Si", "Si", "Si", "Si", "Si", "W", "W", "W", "W", "W", "Si", "Si", "Si", "Si", "Si"], "cartesian_positions_angstrom": [[-3.872, -2.69, -16.623], [-5.184, -4.929, -16.623], [-7.873, -4.944, -16.614], [-9.199, -7.191, -16.613], [-7.872, -9.488, -16.609], [-7.872, -0.411, -16.613], [-1.197, -2.69, -16.612], [-5.183, -0.391, -16.61], [-5.201, -9.473, -16.602], [-6.553, -2.678, -16.678], [-2.518, -4.938, -16.677], [-3.869, -7.199, -16.58], [-6.529, -7.217, -16.652], [-2.534, -0.413, -16.658], [-10.545, -9.464, -16.629], [-4.561, -3.794, -14.49], [-5.894, -1.561, -14.471], [-8.529, -6.092, -14.448], [-8.52, -1.537, -14.45], [-5.882, -6.035, -14.41], [-9.871, -8.355, -14.385], [-7.174, -8.366, -14.375], [-8.557, -10.624, -14.396], [-4.569, -8.312, -14.388], [-3.095, -1.62, -14.364], [-5.874, -10.639, -14.32], [-7.178, -3.821, -14.296], [-11.212, -10.573, -14.289], [-1.896, -3.877, -14.275], [-3.171, -5.996, -14.258], [-6.04, -2.709, -12.181], [-6.016, -8.422, -12.112], [-9.844, -8.709, -11.965], [-4.205, -1.007, -12.013], [-8.053, -6.998, -11.831], [-3.862, -7.326, -11.781], [-8.154, -1.608, -11.767], [-2.058, -4.188, -10.11], [-5.973, -4.212, -10.096], [-6.004, -9.882, -10.087], [-9.988, -9.964, -9.921], [-8.025, 0.01, -9.988], [-3.991, -5.58, -9.914], [-8.062, -5.5, -9.898], [-3.964, 0.055, -9.857], [-1.998, -2.899, -8.055], [-5.997, -2.831, -8.037], [-6.01, -8.489, -8.026], [-10.007, -8.46, -7.981], [-7.999, -7.054, -8.001], [-4.014, -7.077, -7.992], [-8.014, -1.428, -7.994], [-3.976, -1.445, -7.978], [-10.006, -9.905, -6.004], [-6.004, -9.905, -6.004], [-6.004, -4.245, -6.004], [-2.001, -4.245, -6.004], [-8.005, -5.66, -6.004], [-4.002, -5.66, -6.004], [-4.002, 0.0, -6.004], [-8.005, 0.0, -6.004], [-8.005, -7.075, -4.002], [-4.002, -7.075, -4.002], [-4.002, -1.415, -4.002], [-8.005, -1.415, -4.002], [-6.004, -2.83, -4.002], [-2.001, -2.83, -4.002], [-6.004, -8.49, -4.002], [-10.006, -8.49, -4.002], [-6.004, -4.245, -2.001], [-2.001, -4.245, -2.001], [-6.004, -9.905, -2.001], [-10.006, -9.905, -2.001], [-4.002, 0.0, -2.001], [-8.005, 0.0, -2.001], [-4.002, -5.66, -2.001], [-8.005, -5.66, -2.001], [-4.002, -1.415, 0.0], [-8.005, -1.415, 0.0], [-4.002, -7.075, 0.0], [-8.005, -7.075, 0.0], [-6.004, -8.49, 0.0], [-10.006, -8.49, 0.0], [-2.001, -2.83, 0.0], [-6.004, -2.83, 0.0], [-6.004, -9.905, 2.001], [-10.006, -9.905, 2.001], [-2.001, -4.245, 2.001], [-6.004, -4.245, 2.001], [-4.002, -5.66, 2.001], [-8.005, -5.66, 2.001], [0.0, 0.0, 2.001], [-4.002, 0.0, 2.001], [-4.002, -7.075, 4.002], [-8.005, -7.075, 4.002], [-8.005, -1.415, 4.002], [-4.002, -1.415, 4.002], [-2.001, -2.83, 4.002], [-6.004, -2.83, 4.002], [-10.006, -8.49, 4.002], [-6.004, -8.49, 4.002], [-2.001, -4.245, 6.004], [-6.004, -4.245, 6.004], [-10.006, -9.905, 6.004], [-6.004, -9.905, 6.004], [0.0, 0.0, 6.004], [-4.002, 0.0, 6.004], [-8.005, -5.66, 6.004], [-4.002, -5.66, 6.004], [-7.983, -1.445, 7.978], [-4.016, -1.429, 7.997], [-8.021, -7.077, 7.992], [-4.001, -7.055, 8.0], [-6.01, -8.459, 7.979], [-10.016, -8.489, 8.026], [-1.999, -2.831, 8.036], [-6.005, -2.898, 8.054], [-7.975, 0.062, 9.852], [-4.068, -5.503, 9.899], [-8.001, -5.583, 9.916], [-4.035, 0.005, 9.99], [-5.999, -9.964, 9.917], [-10.015, -9.879, 10.089], [-1.977, -4.215, 10.095], [-6.066, -4.191, 10.108], [-4.156, -1.614, 11.773], [-7.874, -7.331, 11.788], [-4.065, -7.001, 11.829], [-8.226, -0.994, 12.007], [-5.849, -8.717, 11.966], [-10.029, -8.423, 12.118], [-2.038, -2.722, 12.182], [-7.21, -5.997, 14.26], [-5.929, -3.878, 14.279], [-7.247, -10.576, 14.286], [-3.209, -3.821, 14.29], [-9.91, -10.64, 14.319], [-7.131, -1.623, 14.358], [-8.605, -8.311, 14.388], [-3.205, -8.366, 14.375], [-4.59, -10.623, 14.391], [-5.906, -8.354, 14.384], [-9.915, -6.038, 14.41], [-4.552, -1.536, 14.45], [-4.558, -6.093, 14.447], [-1.924, -1.564, 14.468], [-8.596, -3.796, 14.49], [-6.579, -9.466, 16.629], [-6.575, -0.416, 16.651], [-10.57, -7.22, 16.652], [-7.909, -7.202, 16.582], [-6.558, -4.943, 16.676], [-2.587, -2.682, 16.676], [-9.239, -9.475, 16.599], [-1.219, -0.392, 16.604], [-5.238, -2.694, 16.608], [-3.908, -0.414, 16.612], [-5.234, -7.193, 16.612], [-3.908, -9.492, 16.605], [-3.909, -4.948, 16.613], [-9.224, -4.933, 16.621], [-7.913, -2.695, 16.621], [-7.232, -6.075, 18.882], [-3.229, -8.336, 18.874], [-7.231, -1.546, 18.875], [-7.233, -10.598, 18.875], [-3.234, -3.811, 18.888], [-8.574, -8.347, 18.876], [-4.577, -10.606, 18.874], [-8.576, -3.819, 18.886], [-4.575, -1.551, 18.887], [-4.568, -6.085, 18.888], [-5.91, -3.825, 18.888], [-9.912, -6.092, 18.877], [-9.912, -10.62, 18.872], [-5.914, -8.351, 18.876], [-1.91, -1.558, 18.881], [-9.233, -4.944, 21.138], [-5.233, -7.205, 21.135], [-1.232, -0.415, 21.124], [-9.231, -9.471, 21.129], [-5.23, -2.681, 21.134], [-10.581, -7.214, 21.135], [-6.575, -9.476, 21.124], [-2.567, -2.692, 21.131], [-6.578, -0.422, 21.127], [-6.572, -4.956, 21.14], [-7.91, -2.698, 21.139], [-3.913, -4.959, 21.142], [-3.911, -9.484, 21.129], [-7.912, -7.228, 21.137], [-3.908, -0.43, 21.13]]}, "structure_relaxed_in_r2scan": {"lattice_angstrom": [[-8.005, 0.0, 0.0], [-4.002, -11.32, 0.0], [-1.997, 3.399, 40.042]], "species": ["Si", "Si", "Si", "Si", "Si", "Si", "Si", "Si", "Si", "W", "W", "Si", "W", "W", "W", "W", "Si", "W", "W", "Si", "Si", "Si", "W", "W", "Si", "Si", "Si", "Si", "Si", "Si", "Be", "Be", "Be", "Te", "Te", "Te", "Te", "Te", "Te", "Te", "Te", "Be", "Be", "Be", "Be", "Be", "Be", "Be", "Be", "Te", "Te", "Te", "Te", "Te", "Te", "Te", "Te", "Be", "Be", "Be", "Be", "Te", "Te", "Te", "Te", "Be", "Be", "Be", "Be", "Te", "Te", "Te", "Te", "Be", "Be", "Be", "Be", "Te", "Te", "Te", "Te", "Be", "Be", "Be", "Be", "Te", "Te", "Te", "Te", "Be", "Be", "Be", "Be", "Te", "Te", "Te", "Te", "Be", "Be", "Be", "Be", "Te", "Te", "Te", "Te", "Be", "Be", "Be", "Be", "Te", "Te", "Te", "Te", "Be", "Be", "Be", "Be", "Be", "Be", "Be", "Be", "Te", "Te", "Te", "Te", "Te", "Te", "Te", "Te", "Be", "Be", "Be", "Si", "Si", "Si", "Si", "Si", "Si", "W", "Si", "W", "Si", "Si", "W", "W", "Si", "W", "W", "W", "W", "Si", "W", "W", "Si", "Si", "Si", "Si", "Si", "Si", "Si", "Si", "Si", "Si", "Si", "Si", "Si", "Si", "W", "W", "W", "W", "W", "Si", "Si", "Si", "Si", "Si", "Si", "Si", "Si", "Si", "Si", "W", "W", "W", "W", "W", "Si", "Si", "Si", "Si", "Si"], "cartesian_positions_angstrom": [[-3.945, -2.71, -16.64], [-5.244, -4.954, -16.638], [-7.926, -4.962, -16.628], [-9.252, -7.208, -16.616], [-7.935, -9.507, -16.605], [-7.943, -0.427, -16.617], [-1.257, -2.705, -16.618], [-5.249, -0.404, -16.6], [-5.27, -9.495, -16.615], [-6.618, -2.692, -16.668], [-2.578, -4.958, -16.658], [-3.941, -7.224, -16.58], [-6.576, -7.239, -16.671], [-2.594, -0.441, -16.648], [-10.612, -9.478, -16.625], [-4.621, -3.808, -14.509], [-5.937, -1.598, -14.463], [-8.565, -6.114, -14.483], [-8.596, -1.552, -14.426], [-5.932, -6.068, -14.426], [-9.924, -8.373, -14.374], [-7.218, -8.356, -14.386], [-8.643, -10.637, -14.374], [-4.654, -8.328, -14.381], [-3.165, -1.628, -14.358], [-5.954, -10.656, -14.317], [-7.223, -3.84, -14.367], [-11.311, -10.567, -14.331], [-1.982, -3.901, -14.316], [-3.227, -5.997, -14.187], [-5.975, -2.808, -12.183], [-5.983, -8.36, -12.148], [-9.753, -8.736, -11.976], [-4.261, -0.961, -12.038], [-8.02, -7.012, -11.841], [-3.783, -7.297, -11.852], [-8.071, -1.645, -11.779], [-1.99, -4.168, -10.094], [-5.924, -4.238, -10.095], [-5.974, -9.859, -10.082], [-9.999, -9.96, -9.921], [-8.04, -0.013, -9.969], [-3.931, -5.571, -9.882], [-8.022, -5.529, -9.906], [-3.949, 0.094, -9.86], [-1.986, -2.882, -8.037], [-5.977, -2.832, -8.041], [-5.993, -8.488, -8.021], [-9.994, -8.462, -7.977], [-7.985, -7.06, -7.995], [-3.994, -7.076, -7.988], [-8.001, -1.434, -7.988], [-3.966, -1.432, -7.992], [-10.006, -9.905, -6.004], [-6.004, -9.905, -6.004], [-6.004, -4.245, -6.004], [-2.001, -4.245, -6.004], [-8.005, -5.66, -6.004], [-4.002, -5.66, -6.004], [-4.002, 0.0, -6.004], [-8.005, 0.0, -6.004], [-8.005, -7.075, -4.002], [-4.002, -7.075, -4.002], [-4.002, -1.415, -4.002], [-8.005, -1.415, -4.002], [-6.004, -2.83, -4.002], [-2.001, -2.83, -4.002], [-6.004, -8.49, -4.002], [-10.006, -8.49, -4.002], [-6.004, -4.245, -2.001], [-2.001, -4.245, -2.001], [-6.004, -9.905, -2.001], [-10.006, -9.905, -2.001], [-4.002, 0.0, -2.001], [-8.005, 0.0, -2.001], [-4.002, -5.66, -2.001], [-8.005, -5.66, -2.001], [-4.002, -1.415, 0.0], [-8.005, -1.415, 0.0], [-4.002, -7.075, 0.0], [-8.005, -7.075, 0.0], [-6.004, -8.49, 0.0], [-10.006, -8.49, 0.0], [-2.001, -2.83, 0.0], [-6.004, -2.83, 0.0], [-6.004, -9.905, 2.001], [-10.006, -9.905, 2.001], [-2.001, -4.245, 2.001], [-6.004, -4.245, 2.001], [-4.002, -5.66, 2.001], [-8.005, -5.66, 2.001], [0.0, 0.0, 2.001], [-4.002, 0.0, 2.001], [-4.002, -7.075, 4.002], [-8.005, -7.075, 4.002], [-8.005, -1.415, 4.002], [-4.002, -1.415, 4.002], [-2.001, -2.83, 4.002], [-6.004, -2.83, 4.002], [-10.006, -8.49, 4.002], [-6.004, -8.49, 4.002], [-2.001, -4.245, 6.004], [-6.004, -4.245, 6.004], [-10.006, -9.905, 6.004], [-6.004, -9.905, 6.004], [0.0, 0.0, 6.004], [-4.002, 0.0, 6.004], [-8.005, -5.66, 6.004], [-4.002, -5.66, 6.004], [-7.968, -1.432, 7.989], [-3.999, -1.435, 7.986], [-7.996, -7.076, 7.988], [-3.983, -7.06, 7.993], [-5.991, -8.46, 7.975], [-9.995, -8.487, 8.019], [-1.974, -2.832, 8.039], [-5.988, -2.882, 8.036], [-7.951, 0.094, 9.856], [-4.019, -5.528, 9.901], [-7.932, -5.57, 9.881], [-4.036, -0.011, 9.965], [-5.995, -9.959, 9.917], [-9.976, -9.86, 10.078], [-1.921, -4.238, 10.091], [-5.992, -4.166, 10.092], [-4.069, -1.644, 11.772], [-7.782, -7.299, 11.845], [-4.015, -7.009, 11.834], [-8.266, -0.964, 12.031], [-5.745, -8.737, 11.971], [-9.983, -8.357, 12.139], [-1.975, -2.811, 12.18], [-7.229, -5.999, 14.187], [-5.988, -3.9, 14.301], [-7.309, -10.564, 14.323], [-3.221, -3.838, 14.357], [-9.957, -10.653, 14.31], [-7.168, -1.627, 14.349], [-8.654, -8.325, 14.375], [-3.212, -8.352, 14.379], [-4.64, -10.635, 14.364], [-5.918, -8.371, 14.369], [-9.933, -6.067, 14.422], [-4.593, -1.549, 14.417], [-4.558, -6.113, 14.478], [-1.933, -1.595, 14.456], [-8.622, -3.808, 14.501], [-6.606, -9.476, 16.618], [-6.593, -0.438, 16.637], [-10.574, -7.237, 16.667], [-7.94, -7.221, 16.574], [-6.576, -4.957, 16.646], [-2.612, -2.691, 16.66], [-9.268, -9.493, 16.607], [-1.244, -0.401, 16.591], [-5.258, -2.704, 16.61], [-3.936, -0.425, 16.608], [-5.246, -7.206, 16.611], [-3.93, -9.504, 16.597], [-3.922, -4.961, 16.623], [-9.245, -4.952, 16.63], [-7.946, -2.708, 16.63], [-7.25, -6.09, 18.886], [-3.253, -8.346, 18.89], [-7.252, -1.555, 18.884], [-7.254, -10.606, 18.88], [-3.258, -3.821, 18.9], [-8.591, -8.359, 18.889], [-4.592, -10.616, 18.884], [-8.596, -3.829, 18.892], [-4.593, -1.561, 18.892], [-4.594, -6.096, 18.9], [-5.933, -3.84, 18.88], [-9.935, -6.104, 18.893], [-9.934, -10.629, 18.874], [-5.936, -8.364, 18.879], [-1.934, -1.566, 18.883], [-9.255, -4.954, 21.149], [-5.252, -7.213, 21.154], [-1.254, -0.422, 21.134], [-9.253, -9.476, 21.14], [-5.251, -2.693, 21.152], [-10.601, -7.221, 21.15], [-6.59, -9.488, 21.142], [-2.587, -2.7, 21.134], [-6.596, -0.428, 21.138], [-6.593, -4.963, 21.146], [-7.932, -2.705, 21.148], [-3.936, -4.969, 21.159], [-3.933, -9.49, 21.146], [-7.935, -7.236, 21.15], [-3.932, -0.441, 21.156]]}}, {"contact_face": "(110)", "contact_strains_percent": [2.6, -0.3], "area_angstrom2": 90.6, "formula": "Be52Si60Te56W30", "electron_barrier_eV": 1.77, "hole_barrier_eV": 0.64, "interface_energy_J_per_m2": 2.08, "rough_electron_barriers_at_the_semiconductors_upper_and_lower_faces_from_the_field_in_its_middle_eV": [1.61, 1.92], "k_mesh": [4, 2, 1], "largest_force_eV_per_angstrom": 0.067, "relaxation_settled": true, "thickest_mixed_layer_angstrom": 0.0, "contact_atoms": 90, "contact_atoms_over_3.6_angstrom_from_the_semiconductors": 62, "structure_from_the_learned_potential": {"lattice_angstrom": [[-8.005, 0.0, 0.0], [-4.002, -11.32, 0.0], [1.103, 3.256, 41.97]], "species": ["Si", "Si", "Si", "Si", "Si", "Si", "W", "Si", "Si", "W", "W", "Si", "Si", "W", "W", "Si", "Si", "W", "Si", "W", "Si", "W", "Si", "W", "W", "Si", "Si", "Si", "Si", "Si", "Te", "Te", "Be", "Te", "Te", "Te", "Te", "Be", "Te", "Te", "Be", "Be", "Be", "Te", "Be", "Be", "Te", "Te", "Te", "Be", "Be", "Be", "Be", "Be", "Be", "Te", "Te", "Te", "Te", "Te", "Te", "Te", "Te", "Be", "Be", "Be", "Be", "Te", "Te", "Te", "Te", "Be", "Be", "Be", "Be", "Te", "Te", "Te", "Te", "Be", "Be", "Be", "Be", "Te", "Te", "Te", "Te", "Be", "Be", "Be", "Be", "Te", "Te", "Te", "Te", "Be", "Be", "Be", "Be", "Te", "Te", "Te", "Te", "Be", "Be", "Be", "Be", "Te", "Te", "Te", "Te", "Be", "Be", "Be", "Be", "Te", "Te", "Te", "Te", "Be", "Be", "Be", "Be", "Be", "Be", "Be", "Be", "Te", "Te", "Te", "Te", "Te", "Te", "Te", "Be", "Be", "Be", "Te", "Si", "Si", "Si", "Si", "Si", "Si", "W", "W", "Si", "W", "W", "Si", "W", "Si", "Si", "W", "W", "W", "Si", "W", "W", "Si", "Si", "Si", "Si", "Si", "Si", "Si", "Si", "Si", "Si", "Si", "Si", "Si", "Si", "Si", "Si", "Si", "Si", "Si", "W", "W", "W", "W", "W", "Si", "Si", "Si", "Si", "Si", "Si", "Si", "Si", "Si", "Si", "W", "W", "W", "W", "W"], "cartesian_positions_angstrom": [[-11.051, -8.959, -18.675], [-8.432, -8.957, -18.675], [-3.044, -4.427, -18.655], [-8.432, -4.426, -18.657], [-3.044, 0.086, -18.611], [-0.421, 0.087, -18.606], [-1.734, -2.175, -18.658], [-4.416, -2.16, -18.567], [-7.058, -2.158, -18.56], [-9.741, -6.685, -18.652], [-9.737, -11.223, -18.648], [-4.427, -6.693, -18.559], [-7.054, -6.692, -18.553], [-5.741, -8.952, -18.636], [-5.74, -4.428, -18.605], [-4.301, -8.949, -16.478], [-7.188, -8.936, -16.469], [-9.746, -8.956, -16.487], [-4.301, -4.423, -16.453], [-5.735, -11.214, -16.46], [-7.184, -4.415, -16.448], [-1.737, -4.416, -16.427], [-4.383, 0.071, -16.38], [-5.738, -6.701, -16.376], [-5.721, -2.154, -16.362], [-7.077, 0.054, -16.33], [-3.02, -6.713, -16.297], [-3.008, -2.124, -16.292], [-8.467, -6.708, -16.286], [-8.453, -2.12, -16.278], [-5.752, -9.169, -14.344], [-5.745, -4.43, -14.317], [-5.44, -0.763, -14.241], [-9.834, -9.751, -13.87], [-1.875, -4.419, -13.783], [-4.054, -1.428, -12.165], [-7.998, -1.342, -12.152], [-1.954, -2.794, -12.041], [-7.962, -6.948, -12.051], [-3.948, -6.956, -12.022], [-9.952, -8.333, -11.856], [-5.956, -8.207, -11.717], [-6.066, -2.574, -11.582], [-6.004, -9.94, -10.047], [-4.035, 0.002, -10.09], [-7.986, -0.025, -10.073], [-10.006, -9.898, -9.997], [-1.992, -4.193, -9.997], [-5.998, -4.272, -9.946], [-8.028, -5.656, -10.012], [-3.954, -5.653, -10.0], [-6.007, -8.502, -8.018], [-10.004, -8.491, -7.992], [-1.995, -2.81, -7.997], [-6.002, -2.811, -7.981], [-3.999, -1.397, -8.035], [-8.0, -1.398, -8.016], [-8.006, -7.079, -8.002], [-4.0, -7.082, -7.997], [-10.006, -9.905, -6.004], [-6.004, -9.905, -6.004], [-6.004, -4.245, -6.004], [-2.001, -4.245, -6.004], [-8.005, -5.66, -6.004], [-4.002, -5.66, -6.004], [-4.002, 0.0, -6.004], [-8.005, 0.0, -6.004], [-8.005, -7.075, -4.002], [-4.002, -7.075, -4.002], [-4.002, -1.415, -4.002], [-8.005, -1.415, -4.002], [-6.004, -2.83, -4.002], [-2.001, -2.83, -4.002], [-6.004, -8.49, -4.002], [-10.006, -8.49, -4.002], [-6.004, -4.245, -2.001], [-2.001, -4.245, -2.001], [-6.004, -9.905, -2.001], [-10.006, -9.905, -2.001], [-4.002, 0.0, -2.001], [-8.005, 0.0, -2.001], [-4.002, -5.66, -2.001], [-8.005, -5.66, -2.001], [-4.002, -1.415, 0.0], [-8.005, -1.415, 0.0], [-4.002, -7.075, 0.0], [-8.005, -7.075, 0.0], [-6.004, -8.49, 0.0], [-10.006, -8.49, 0.0], [-2.001, -2.83, 0.0], [-6.004, -2.83, 0.0], [-6.004, -9.905, 2.001], [-10.006, -9.905, 2.001], [-2.001, -4.245, 2.001], [-6.004, -4.245, 2.001], [-4.002, -5.66, 2.001], [-8.005, -5.66, 2.001], [0.0, 0.0, 2.001], [-4.002, 0.0, 2.001], [-4.002, -7.075, 4.002], [-8.005, -7.075, 4.002], [-8.005, -1.415, 4.002], [-4.002, -1.415, 4.002], [-2.001, -2.83, 4.002], [-6.004, -2.83, 4.002], [-10.006, -8.49, 4.002], [-6.004, -8.49, 4.002], [-2.001, -4.245, 6.004], [-6.004, -4.245, 6.004], [-10.006, -9.905, 6.004], [-6.004, -9.905, 6.004], [0.0, 0.0, 6.004], [-4.002, 0.0, 6.004], [-8.005, -5.66, 6.004], [-4.002, -5.66, 6.004], [-7.983, -1.442, 7.98], [-4.002, -7.068, 7.99], [-4.014, -1.405, 8.005], [-8.019, -7.103, 8.002], [-5.998, -8.481, 7.993], [-2.004, -2.81, 8.004], [-10.024, -8.51, 8.042], [-6.001, -2.886, 8.039], [-4.074, -5.465, 9.832], [-7.986, 0.012, 9.868], [-7.992, -5.592, 9.916], [-4.008, 0.022, 10.008], [-5.958, -9.952, 9.99], [-1.978, -4.206, 10.023], [-6.081, -4.175, 10.073], [-10.04, -9.919, 10.142], [-7.866, -7.324, 11.763], [-4.206, -1.584, 11.785], [-4.015, -6.858, 11.807], [-5.716, -8.609, 12.02], [-2.179, -2.858, 12.107], [-10.029, -8.411, 12.143], [-8.409, -1.08, 12.19], [-9.915, -10.23, 14.211], [-5.919, -3.47, 14.275], [-7.354, -10.214, 14.299], [-3.327, -3.49, 14.288], [-7.308, -5.642, 14.286], [-9.928, -5.661, 14.322], [-8.668, -3.392, 14.357], [-4.66, -10.246, 14.357], [-5.969, -7.978, 14.371], [-8.67, -7.937, 14.404], [-4.628, -5.732, 14.402], [-3.288, -8.002, 14.401], [-4.621, -1.163, 14.454], [-7.164, -1.182, 14.461], [-2.059, -1.145, 14.504], [-8.65, -10.21, 16.623], [-0.622, -1.167, 16.609], [-4.637, -3.432, 16.63], [-11.33, -10.219, 16.541], [-4.648, -7.967, 16.623], [-8.638, -5.686, 16.623], [-1.95, -3.435, 16.548], [-5.959, -10.218, 16.553], [-7.318, -3.435, 16.555], [-3.319, -5.696, 16.562], [-5.96, -5.694, 16.574], [-7.334, -7.954, 16.584], [-9.965, -7.953, 16.605], [-3.338, -1.166, 16.644], [-5.942, -1.164, 16.652], [-5.955, -3.436, 18.848], [-1.946, -1.169, 18.848], [-9.963, -10.222, 18.852], [-5.956, -7.963, 18.843], [-9.959, -5.695, 18.833], [-3.316, -3.436, 18.85], [-7.325, -1.168, 18.853], [-7.323, -10.221, 18.85], [-3.324, -7.963, 18.847], [-7.32, -5.696, 18.837], [-8.638, -3.428, 18.84], [-4.636, -1.166, 18.866], [-4.639, -10.227, 18.844], [-8.643, -7.96, 18.855], [-4.637, -5.697, 18.846], [-5.948, -5.698, 21.087], [-1.957, -3.434, 21.093], [-5.949, -1.17, 21.108], [-5.958, -10.228, 21.098], [-9.957, -7.968, 21.1], [-3.324, -5.698, 21.086], [-7.314, -3.434, 21.094], [-3.322, -1.17, 21.106], [-11.318, -10.227, 21.098], [-7.32, -7.967, 21.098], [-8.639, -5.695, 21.08], [-4.636, -3.43, 21.11], [-0.634, -1.173, 21.086], [-8.639, -10.231, 21.109], [-4.636, -7.961, 21.097]]}, "structure_relaxed_in_r2scan": {"lattice_angstrom": [[-8.005, 0.0, 0.0], [-4.002, -11.32, 0.0], [1.045, 3.22, 42.011]], "species": ["Si", "Si", "Si", "Si", "Si", "Si", "W", "Si", "Si", "W", "W", "Si", "Si", "W", "W", "Si", "Si", "W", "Si", "W", "Si", "W", "Si", "W", "W", "Si", "Si", "Si", "Si", "Si", "Te", "Te", "Be", "Te", "Te", "Te", "Te", "Be", "Te", "Te", "Be", "Be", "Be", "Te", "Be", "Be", "Te", "Te", "Te", "Be", "Be", "Be", "Be", "Be", "Be", "Te", "Te", "Te", "Te", "Te", "Te", "Te", "Te", "Be", "Be", "Be", "Be", "Te", "Te", "Te", "Te", "Be", "Be", "Be", "Be", "Te", "Te", "Te", "Te", "Be", "Be", "Be", "Be", "Te", "Te", "Te", "Te", "Be", "Be", "Be", "Be", "Te", "Te", "Te", "Te", "Be", "Be", "Be", "Be", "Te", "Te", "Te", "Te", "Be", "Be", "Be", "Be", "Te", "Te", "Te", "Te", "Be", "Be", "Be", "Be", "Te", "Te", "Te", "Te", "Be", "Be", "Be", "Be", "Be", "Be", "Be", "Be", "Te", "Te", "Te", "Te", "Te", "Te", "Te", "Be", "Be", "Be", "Te", "Si", "Si", "Si", "Si", "Si", "Si", "W", "W", "Si", "W", "W", "Si", "W", "Si", "Si", "W", "W", "W", "Si", "W", "W", "Si", "Si", "Si", "Si", "Si", "Si", "Si", "Si", "Si", "Si", "Si", "Si", "Si", "Si", "Si", "Si", "Si", "Si", "Si", "W", "W", "W", "W", "W", "Si", "Si", "Si", "Si", "Si", "Si", "Si", "Si", "Si", "Si", "W", "W", "W", "W", "W"], "cartesian_positions_angstrom": [[-11.037, -8.923, -18.685], [-8.409, -8.922, -18.682], [-3.03, -4.39, -18.68], [-8.405, -4.395, -18.679], [-3.031, 0.117, -18.629], [-0.393, 0.12, -18.619], [-1.71, -2.164, -18.667], [-4.398, -2.111, -18.593], [-7.036, -2.106, -18.586], [-9.723, -6.629, -18.665], [-9.721, -11.189, -18.658], [-4.411, -6.656, -18.59], [-7.034, -6.657, -18.585], [-5.725, -8.923, -18.636], [-5.72, -4.385, -18.635], [-4.28, -8.894, -16.483], [-7.181, -8.895, -16.459], [-9.733, -8.906, -16.538], [-4.295, -4.384, -16.502], [-5.717, -11.19, -16.497], [-7.147, -4.37, -16.488], [-1.72, -4.382, -16.427], [-4.372, 0.113, -16.376], [-5.722, -6.63, -16.41], [-5.696, -2.138, -16.403], [-7.065, 0.084, -16.288], [-2.989, -6.677, -16.349], [-2.968, -2.073, -16.328], [-8.463, -6.678, -16.331], [-8.457, -2.079, -16.311], [-5.726, -9.172, -14.35], [-5.704, -4.396, -14.332], [-5.335, -0.809, -14.268], [-9.901, -9.849, -13.915], [-1.959, -4.497, -13.786], [-4.061, -1.47, -12.143], [-8.039, -1.384, -12.148], [-1.976, -2.832, -12.021], [-7.988, -6.982, -12.038], [-3.957, -6.996, -11.988], [-9.97, -8.38, -11.878], [-5.975, -8.196, -11.648], [-6.094, -2.581, -11.549], [-6.014, -9.96, -10.032], [-4.042, -0.014, -10.076], [-8.002, -0.054, -10.073], [-10.02, -9.926, -10.006], [-2.005, -4.216, -9.982], [-6.015, -4.294, -9.937], [-8.043, -5.672, -10.003], [-3.962, -5.663, -9.984], [-6.012, -8.506, -8.013], [-10.009, -8.503, -8.002], [-2.001, -2.818, -7.997], [-6.01, -2.818, -7.979], [-4.005, -1.407, -8.029], [-8.008, -1.406, -8.009], [-8.014, -7.086, -7.999], [-4.005, -7.088, -7.992], [-10.006, -9.905, -6.004], [-6.004, -9.905, -6.004], [-6.004, -4.245, -6.004], [-2.001, -4.245, -6.004], [-8.005, -5.66, -6.004], [-4.002, -5.66, -6.004], [-4.002, 0.0, -6.004], [-8.005, 0.0, -6.004], [-8.005, -7.075, -4.002], [-4.002, -7.075, -4.002], [-4.002, -1.415, -4.002], [-8.005, -1.415, -4.002], [-6.004, -2.83, -4.002], [-2.001, -2.83, -4.002], [-6.004, -8.49, -4.002], [-10.006, -8.49, -4.002], [-6.004, -4.245, -2.001], [-2.001, -4.245, -2.001], [-6.004, -9.905, -2.001], [-10.006, -9.905, -2.001], [-4.002, 0.0, -2.001], [-8.005, 0.0, -2.001], [-4.002, -5.66, -2.001], [-8.005, -5.66, -2.001], [-4.002, -1.415, 0.0], [-8.005, -1.415, 0.0], [-4.002, -7.075, 0.0], [-8.005, -7.075, 0.0], [-6.004, -8.49, 0.0], [-10.006, -8.49, 0.0], [-2.001, -2.83, 0.0], [-6.004, -2.83, 0.0], [-6.004, -9.905, 2.001], [-10.006, -9.905, 2.001], [-2.001, -4.245, 2.001], [-6.004, -4.245, 2.001], [-4.002, -5.66, 2.001], [-8.005, -5.66, 2.001], [0.0, 0.0, 2.001], [-4.002, 0.0, 2.001], [-4.002, -7.075, 4.002], [-8.005, -7.075, 4.002], [-8.005, -1.415, 4.002], [-4.002, -1.415, 4.002], [-2.001, -2.83, 4.002], [-6.004, -2.83, 4.002], [-10.006, -8.49, 4.002], [-6.004, -8.49, 4.002], [-2.001, -4.245, 6.004], [-6.004, -4.245, 6.004], [-10.006, -9.905, 6.004], [-6.004, -9.905, 6.004], [0.0, 0.0, 6.004], [-4.002, 0.0, 6.004], [-8.005, -5.66, 6.004], [-4.002, -5.66, 6.004], [-7.961, -1.421, 7.996], [-3.98, -7.079, 7.984], [-3.991, -1.394, 8.005], [-7.995, -7.114, 7.988], [-5.974, -8.482, 7.991], [-1.982, -2.796, 7.996], [-9.999, -8.517, 8.044], [-5.973, -2.867, 8.028], [-4.028, -5.489, 9.82], [-7.954, 0.094, 9.848], [-7.928, -5.59, 9.863], [-3.96, 0.006, 10.032], [-5.946, -9.91, 10.01], [-1.931, -4.246, 9.97], [-6.019, -4.167, 10.05], [-9.966, -9.881, 10.169], [-7.7, -7.201, 11.874], [-4.118, -1.644, 11.79], [-3.945, -6.838, 11.833], [-5.503, -8.675, 12.115], [-2.113, -3.104, 12.112], [-9.913, -8.287, 12.175], [-8.512, -1.101, 12.25], [-9.96, -10.232, 14.205], [-5.907, -3.485, 14.272], [-7.398, -10.205, 14.305], [-3.363, -3.475, 14.228], [-7.34, -5.611, 14.107], [-9.957, -5.673, 14.329], [-8.732, -3.395, 14.325], [-4.72, -10.218, 14.358], [-5.998, -7.972, 14.389], [-8.71, -7.996, 14.404], [-4.619, -5.721, 14.419], [-3.31, -8.01, 14.362], [-4.662, -1.172, 14.456], [-7.21, -1.154, 14.469], [-2.114, -1.159, 14.491], [-8.694, -10.229, 16.612], [-0.666, -1.174, 16.597], [-4.682, -3.432, 16.618], [-11.37, -10.213, 16.54], [-4.681, -7.967, 16.637], [-8.664, -5.706, 16.595], [-1.994, -3.444, 16.516], [-6.001, -10.214, 16.545], [-7.353, -3.459, 16.546], [-3.35, -5.695, 16.561], [-5.999, -5.707, 16.545], [-7.367, -7.969, 16.582], [-10.012, -7.963, 16.597], [-3.37, -1.178, 16.635], [-5.99, -1.172, 16.648], [-5.996, -3.441, 18.835], [-1.988, -1.172, 18.851], [-10.002, -10.224, 18.854], [-5.994, -7.964, 18.848], [-9.993, -5.697, 18.824], [-3.353, -3.442, 18.845], [-7.362, -1.173, 18.855], [-7.358, -10.225, 18.845], [-3.358, -7.966, 18.855], [-7.355, -5.7, 18.836], [-8.679, -3.435, 18.844], [-4.675, -1.172, 18.871], [-4.678, -10.233, 18.858], [-8.679, -7.967, 18.863], [-4.674, -5.698, 18.858], [-5.989, -5.7, 21.099], [-1.997, -3.434, 21.106], [-5.991, -1.168, 21.112], [-5.997, -10.228, 21.111], [-9.993, -7.964, 21.114], [-3.361, -5.701, 21.097], [-7.352, -3.436, 21.104], [-3.358, -1.168, 21.11], [-11.355, -10.231, 21.113], [-7.361, -7.966, 21.119], [-8.677, -5.693, 21.092], [-4.676, -3.436, 21.114], [-0.672, -1.175, 21.092], [-8.676, -10.232, 21.109], [-4.674, -7.963, 21.114]]}}, {"contact_face": "(001)", "contact_strains_percent": [1.8, -4.1], "area_angstrom2": 90.6, "formula": "Be50Si72Te52W36", "electron_barrier_eV": 1.8, "hole_barrier_eV": 0.61, "interface_energy_J_per_m2": 2.27, "k_mesh": [4, 4, 1], "largest_force_eV_per_angstrom": 0.096, "relaxation_settled": true, "thickest_mixed_layer_angstrom": 0.0, "contact_atoms": 108, "contact_atoms_over_3.6_angstrom_from_the_semiconductors": 92, "structure_from_the_learned_potential": {"lattice_angstrom": [[8.005, 5.66, 0.0], [-8.005, 5.66, 0.0], [4.422, -2.2, 42.99]], "species": ["Si", "Si", "Si", "Si", "Si", "Si", "Si", "Si", "Si", "W", "W", "W", "W", "W", "W", "W", "W", "W", "Si", "Si", "Si", "Si", "Si", "Si", "Si", "Si", "Si", "Te", "Be", "Be", "Be", "Te", "Te", "Te", "Te", "Te", "Te", "Te", "Be", "Be", "Be", "Be", "Be", "Be", "Be", "Be", "Te", "Te", "Te", "Te", "Te", "Te", "Te", "Te", "Be", "Be", "Be", "Be", "Te", "Te", "Te", "Te", "Be", "Be", "Be", "Be", "Te", "Te", "Te", "Te", "Be", "Be", "Be", "Be", "Te", "Te", "Te", "Te", "Be", "Be", "Be", "Be", "Te", "Te", "Te", "Te", "Be", "Be", "Be", "Be", "Te", "Te", "Te", "Te", "Be", "Be", "Be", "Be", "Te", "Te", "Te", "Te", "Be", "Be", "Be", "Be", "Te", "Te", "Te", "Te", "Be", "Be", "Be", "Be", "Be", "Be", "Be", "Be", "Te", "Te", "Te", "Te", "Te", "Te", "Te", "Be", "Be", "Be", "Te", "Si", "Si", "Si", "Si", "Si", "Si", "Si", "Si", "Si", "W", "W", "W", "W", "W", "W", "W", "W", "W", "Si", "Si", "Si", "Si", "Si", "Si", "Si", "Si", "Si", "Si", "Si", "Si", "Si", "Si", "Si", "Si", "Si", "Si", "W", "W", "W", "W", "W", "W", "W", "W", "W", "Si", "Si", "Si", "Si", "Si", "Si", "Si", "Si", "Si", "Si", "Si", "Si", "Si", "Si", "Si", "Si", "Si", "Si", "W", "W", "W", "W", "W", "W", "W", "W", "W", "Si", "Si", "Si", "Si", "Si", "Si", "Si", "Si", "Si"], "cartesian_positions_angstrom": [[3.458, 4.077, -16.937], [0.772, 5.968, -16.925], [-1.009, 3.451, -16.92], [-0.103, 10.373, -16.917], [-3.68, 5.33, -16.905], [5.229, 6.602, -16.896], [-1.9, 7.858, -16.896], [2.547, 8.487, -16.886], [1.664, 1.553, -16.878], [1.245, 3.756, -15.701], [5.687, 4.395, -15.683], [-1.475, 5.664, -15.664], [0.315, 8.154, -15.655], [-5.904, 5.028, -15.65], [2.986, 6.285, -15.65], [-4.111, 7.54, -15.644], [-3.242, 3.13, -15.642], [-0.55, 1.27, -15.611], [3.49, 4.101, -14.382], [-0.979, 3.51, -14.373], [0.748, 5.902, -14.354], [-0.096, 10.38, -14.354], [5.201, 6.576, -14.344], [-3.723, 5.343, -14.295], [2.501, 8.463, -14.248], [-1.918, 7.852, -14.216], [1.704, 1.617, -14.164], [0.216, 4.411, -12.093], [1.921, 2.592, -12.042], [-1.944, 8.393, -12.008], [2.195, 8.729, -12.012], [-3.781, 4.392, -11.863], [3.962, 3.989, -11.837], [0.018, 9.861, -11.817], [6.0, 7.124, -10.131], [2.053, 7.113, -10.098], [-1.968, 7.087, -9.958], [-6.073, 7.058, -9.938], [4.052, 5.719, -9.987], [0.016, 5.706, -9.971], [-4.014, 5.766, -9.922], [-0.094, 11.388, -9.887], [-2.01, 2.769, -8.078], [2.017, 8.484, -8.023], [1.991, 2.851, -7.99], [-1.994, 8.512, -7.976], [-0.006, 4.248, -8.016], [4.002, 4.255, -8.009], [-3.994, 4.242, -8.001], [0.005, 9.888, -7.972], [2.001, 7.075, -6.004], [-2.001, 7.075, -6.004], [-2.001, 1.415, -6.004], [2.001, 1.415, -6.004], [-4.002, 5.66, -6.004], [-8.005, 5.66, -6.004], [0.0, 5.66, -6.004], [4.002, 5.66, -6.004], [-4.002, 4.245, -4.002], [0.0, 9.905, -4.002], [0.0, 4.245, -4.002], [4.002, 4.245, -4.002], [-2.001, 8.49, -4.002], [2.001, 2.83, -4.002], [2.001, 8.49, -4.002], [-2.001, 2.83, -4.002], [-2.001, 7.075, -2.001], [2.001, 1.415, -2.001], [2.001, 7.075, -2.001], [-2.001, 1.415, -2.001], [0.0, 0.0, -2.001], [4.002, 5.66, -2.001], [-4.002, 5.66, -2.001], [0.0, 5.66, -2.001], [0.0, 9.905, 0.0], [4.002, 4.245, 0.0], [-4.002, 4.245, 0.0], [0.0, 4.245, 0.0], [2.001, 2.83, 0.0], [-2.001, 2.83, 0.0], [-2.001, 8.49, 0.0], [2.001, 8.49, 0.0], [2.001, 1.415, 2.001], [-2.001, 1.415, 2.001], [-2.001, 7.075, 2.001], [2.001, 7.075, 2.001], [4.002, 5.66, 2.001], [0.0, 5.66, 2.001], [-8.005, 5.66, 2.001], [-4.002, 5.66, 2.001], [4.002, 4.245, 4.002], [0.0, 4.245, 4.002], [0.0, 9.905, 4.002], [-4.002, 4.245, 4.002], [-2.001, 2.83, 4.002], [2.001, 8.49, 4.002], [2.001, 2.83, 4.002], [-2.001, 8.49, 4.002], [-2.001, 1.415, 6.004], [2.001, 7.075, 6.004], [2.001, 1.415, 6.004], [-2.001, 7.075, 6.004], [0.0, 5.66, 6.004], [-4.002, 5.66, 6.004], [4.002, 5.66, 6.004], [0.0, 0.0, 6.004], [-4.002, 4.228, 7.973], [0.002, 4.239, 8.0], [-0.005, 9.913, 8.008], [3.991, 4.246, 8.015], [2.004, 8.511, 7.976], [-2.017, 8.51, 7.99], [-1.992, 2.822, 8.023], [1.986, 2.768, 8.079], [-4.109, 5.723, 9.89], [-0.021, 5.766, 9.917], [4.012, 5.705, 9.969], [0.036, 11.374, 9.989], [-2.082, 7.054, 9.938], [2.027, 7.084, 9.956], [6.046, 7.113, 10.1], [-6.021, 7.12, 10.135], [-3.99, 4.194, 11.819], [-0.048, 9.644, 11.84], [0.212, 4.399, 11.865], [-1.811, 3.066, 12.017], [2.05, 8.387, 12.009], [-2.092, 8.25, 12.04], [4.21, 4.413, 12.09], [-2.318, 7.282, 14.161], [2.064, 7.853, 14.214], [-1.524, 2.799, 14.245], [0.258, 5.344, 14.293], [-6.832, 6.574, 14.338], [-4.117, 4.719, 14.35], [4.725, 5.9, 14.352], [3.01, 3.518, 14.371], [-0.531, 9.765, 14.379], [-4.576, 6.932, 15.611], [0.739, 3.13, 15.643], [-0.13, 7.542, 15.647], [6.965, 6.285, 15.651], [-1.923, 5.028, 15.65], [4.296, 8.155, 15.658], [2.505, 5.666, 15.665], [1.663, 10.057, 15.683], [-2.778, 9.418, 15.703], [-2.361, 7.213, 16.874], [-1.478, 2.828, 16.883], [2.08, 7.86, 16.894], [-6.802, 6.603, 16.896], [0.299, 5.331, 16.902], [-4.129, 4.715, 16.913], [2.97, 3.452, 16.916], [4.752, 5.969, 16.923], [-0.567, 9.739, 16.935], [-2.803, 9.419, 18.228], [6.977, 6.288, 18.219], [0.741, 3.137, 18.21], [-0.139, 7.534, 18.218], [1.648, 10.055, 18.224], [-4.576, 6.914, 18.208], [2.523, 5.66, 18.22], [4.306, 8.169, 18.218], [-1.916, 5.026, 18.215], [-2.362, 7.225, 19.539], [-0.581, 9.745, 19.542], [-6.807, 6.6, 19.532], [0.303, 5.338, 19.535], [2.084, 7.857, 19.542], [-4.14, 4.715, 19.537], [2.969, 3.453, 19.533], [4.751, 5.969, 19.538], [-1.476, 2.825, 19.537], [-2.808, 9.427, 20.824], [6.977, 6.284, 20.824], [0.749, 3.137, 20.82], [-0.138, 7.54, 20.823], [1.642, 10.058, 20.827], [-4.586, 6.912, 20.822], [2.529, 5.653, 20.824], [4.308, 8.17, 20.823], [-1.917, 5.024, 20.825], [-2.363, 7.226, 22.163], [-0.583, 9.743, 22.166], [-6.81, 6.597, 22.165], [0.306, 5.338, 22.162], [2.086, 7.857, 22.163], [-4.141, 4.712, 22.167], [2.972, 3.452, 22.163], [4.752, 5.969, 22.164], [-1.474, 2.823, 22.162], [-1.918, 5.024, 23.452], [-0.138, 7.543, 23.451], [1.641, 10.06, 23.461], [0.747, 3.137, 23.454], [2.527, 5.655, 23.449], [4.308, 8.173, 23.456], [-4.592, 6.913, 23.458], [-2.811, 9.428, 23.453], [6.972, 6.284, 23.455], [-2.36, 7.218, 24.76], [-0.584, 9.748, 24.768], [-6.821, 6.597, 24.776], [0.304, 5.333, 24.768], [2.091, 7.854, 24.762], [-4.133, 4.713, 24.777], [2.966, 3.459, 24.766], [4.748, 5.968, 24.769], [-1.473, 2.825, 24.77]]}, "structure_relaxed_in_r2scan": {"lattice_angstrom": [[8.005, 5.66, 0.0], [-8.005, 5.66, 0.0], [4.435, -2.194, 43.001]], "species": ["Si", "Si", "Si", "Si", "Si", "Si", "Si", "Si", "Si", "W", "W", "W", "W", "W", "W", "W", "W", "W", "Si", "Si", "Si", "Si", "Si", "Si", "Si", "Si", "Si", "Te", "Be", "Be", "Be", "Te", "Te", "Te", "Te", "Te", "Te", "Te", "Be", "Be", "Be", "Be", "Be", "Be", "Be", "Be", "Te", "Te", "Te", "Te", "Te", "Te", "Te", "Te", "Be", "Be", "Be", "Be", "Te", "Te", "Te", "Te", "Be", "Be", "Be", "Be", "Te", "Te", "Te", "Te", "Be", "Be", "Be", "Be", "Te", "Te", "Te", "Te", "Be", "Be", "Be", "Be", "Te", "Te", "Te", "Te", "Be", "Be", "Be", "Be", "Te", "Te", "Te", "Te", "Be", "Be", "Be", "Be", "Te", "Te", "Te", "Te", "Be", "Be", "Be", "Be", "Te", "Te", "Te", "Te", "Be", "Be", "Be", "Be", "Be", "Be", "Be", "Be", "Te", "Te", "Te", "Te", "Te", "Te", "Te", "Be", "Be", "Be", "Te", "Si", "Si", "Si", "Si", "Si", "Si", "Si", "Si", "Si", "W", "W", "W", "W", "W", "W", "W", "W", "W", "Si", "Si", "Si", "Si", "Si", "Si", "Si", "Si", "Si", "Si", "Si", "Si", "Si", "Si", "Si", "Si", "Si", "Si", "W", "W", "W", "W", "W", "W", "W", "W", "W", "Si", "Si", "Si", "Si", "Si", "Si", "Si", "Si", "Si", "Si", "Si", "Si", "Si", "Si", "Si", "Si", "Si", "Si", "W", "W", "W", "W", "W", "W", "W", "W", "W", "Si", "Si", "Si", "Si", "Si", "Si", "Si", "Si", "Si"], "cartesian_positions_angstrom": [[3.464, 4.068, -16.943], [0.752, 5.957, -16.928], [-1.019, 3.443, -16.917], [-0.095, 10.364, -16.923], [-3.695, 5.319, -16.916], [5.219, 6.579, -16.86], [-1.924, 7.842, -16.903], [2.525, 8.482, -16.877], [1.652, 1.548, -16.882], [1.247, 3.761, -15.686], [5.702, 4.373, -15.685], [-1.5, 5.657, -15.655], [0.275, 8.133, -15.667], [-5.895, 5.029, -15.635], [2.951, 6.276, -15.636], [-4.135, 7.528, -15.657], [-3.247, 3.121, -15.64], [-0.534, 1.256, -15.602], [3.535, 4.084, -14.393], [-0.976, 3.494, -14.371], [0.682, 5.914, -14.329], [-0.055, 10.385, -14.344], [5.176, 6.532, -14.254], [-3.716, 5.361, -14.275], [2.431, 8.436, -14.218], [-1.965, 7.79, -14.17], [1.687, 1.562, -14.119], [0.201, 4.409, -12.097], [1.916, 2.564, -12.028], [-1.961, 8.392, -11.992], [2.19, 8.717, -12.002], [-3.796, 4.404, -11.879], [3.941, 3.994, -11.843], [0.005, 9.867, -11.825], [6.012, 7.138, -10.122], [2.064, 7.114, -10.088], [-1.961, 7.081, -9.952], [-6.063, 7.047, -9.928], [4.063, 5.731, -9.98], [0.038, 5.72, -9.946], [-3.995, 5.762, -9.912], [-0.084, 11.392, -9.886], [-2.004, 2.775, -8.064], [2.018, 8.489, -8.018], [2.001, 2.853, -7.984], [-1.989, 8.512, -7.975], [0.002, 4.245, -8.012], [4.008, 4.254, -8.012], [-3.989, 4.238, -8.0], [0.007, 9.888, -7.976], [2.001, 7.075, -6.004], [-2.001, 7.075, -6.004], [-2.001, 1.415, -6.004], [2.001, 1.415, -6.004], [-4.002, 5.66, -6.004], [-8.005, 5.66, -6.004], [0.0, 5.66, -6.004], [4.002, 5.66, -6.004], [-4.002, 4.245, -4.002], [0.0, 9.905, -4.002], [0.0, 4.245, -4.002], [4.002, 4.245, -4.002], [-2.001, 8.49, -4.002], [2.001, 2.83, -4.002], [2.001, 8.49, -4.002], [-2.001, 2.83, -4.002], [-2.001, 7.075, -2.001], [2.001, 1.415, -2.001], [2.001, 7.075, -2.001], [-2.001, 1.415, -2.001], [0.0, 0.0, -2.001], [4.002, 5.66, -2.001], [-4.002, 5.66, -2.001], [0.0, 5.66, -2.001], [0.0, 9.905, 0.0], [4.002, 4.245, 0.0], [-4.002, 4.245, 0.0], [0.0, 4.245, 0.0], [2.001, 2.83, 0.0], [-2.001, 2.83, 0.0], [-2.001, 8.49, 0.0], [2.001, 8.49, 0.0], [2.001, 1.415, 2.001], [-2.001, 1.415, 2.001], [-2.001, 7.075, 2.001], [2.001, 7.075, 2.001], [4.002, 5.66, 2.001], [0.0, 5.66, 2.001], [-8.005, 5.66, 2.001], [-4.002, 5.66, 2.001], [4.002, 4.245, 4.002], [0.0, 4.245, 4.002], [0.0, 9.905, 4.002], [-4.002, 4.245, 4.002], [-2.001, 2.83, 4.002], [2.001, 8.49, 4.002], [2.001, 2.83, 4.002], [-2.001, 8.49, 4.002], [-2.001, 1.415, 6.004], [2.001, 7.075, 6.004], [2.001, 1.415, 6.004], [-2.001, 7.075, 6.004], [0.0, 5.66, 6.004], [-4.002, 5.66, 6.004], [4.002, 5.66, 6.004], [0.0, 0.0, 6.004], [-3.999, 4.229, 7.976], [0.01, 4.239, 7.999], [0.002, 9.915, 8.012], [4.0, 4.246, 8.012], [2.009, 8.514, 7.974], [-2.005, 8.514, 7.984], [-1.988, 2.83, 8.017], [1.995, 2.776, 8.063], [-4.093, 5.735, 9.883], [0.001, 5.763, 9.91], [4.034, 5.723, 9.944], [0.054, 11.395, 9.978], [-2.067, 7.048, 9.926], [2.034, 7.083, 9.95], [6.06, 7.117, 10.086], [-6.001, 7.142, 10.121], [-4.008, 4.21, 11.821], [-0.072, 9.658, 11.837], [0.197, 4.406, 11.878], [-1.823, 3.061, 12.0], [2.03, 8.396, 11.988], [-2.096, 8.229, 12.024], [4.192, 4.414, 12.094], [-2.327, 7.233, 14.116], [2.022, 7.795, 14.164], [-1.586, 2.78, 14.214], [0.276, 5.369, 14.273], [-6.847, 6.536, 14.245], [-4.072, 4.728, 14.339], [4.671, 5.92, 14.324], [3.014, 3.499, 14.366], [-0.479, 9.75, 14.388], [-4.55, 6.923, 15.596], [0.742, 3.127, 15.637], [-0.145, 7.534, 15.653], [6.94, 6.283, 15.631], [-1.905, 5.036, 15.632], [4.265, 8.137, 15.663], [2.49, 5.662, 15.65], [1.688, 10.037, 15.681], [-2.767, 9.429, 15.682], [-2.364, 7.215, 16.877], [-1.49, 2.828, 16.873], [2.066, 7.847, 16.899], [-6.8, 6.585, 16.855], [0.296, 5.325, 16.912], [-4.11, 4.709, 16.919], [2.97, 3.45, 16.913], [4.742, 5.964, 16.924], [-0.551, 9.735, 16.939], [-2.803, 9.419, 18.223], [6.976, 6.287, 18.212], [0.741, 3.123, 18.199], [-0.142, 7.532, 18.224], [1.653, 10.056, 18.219], [-4.581, 6.907, 18.204], [2.521, 5.651, 18.226], [4.304, 8.162, 18.218], [-1.915, 5.02, 18.214], [-2.36, 7.22, 19.538], [-0.581, 9.741, 19.537], [-6.806, 6.595, 19.53], [0.301, 5.33, 19.538], [2.084, 7.85, 19.544], [-4.14, 4.71, 19.539], [2.971, 3.443, 19.53], [4.749, 5.962, 19.541], [-1.476, 2.818, 19.533], [-2.807, 9.421, 20.833], [6.978, 6.28, 20.831], [0.749, 3.131, 20.827], [-0.139, 7.537, 20.831], [1.644, 10.053, 20.837], [-4.587, 6.906, 20.83], [2.526, 5.648, 20.833], [4.307, 8.168, 20.831], [-1.919, 5.019, 20.833], [-2.363, 7.22, 22.163], [-0.582, 9.742, 22.17], [-6.81, 6.593, 22.164], [0.305, 5.334, 22.166], [2.088, 7.851, 22.165], [-4.141, 4.706, 22.17], [2.97, 3.446, 22.163], [4.752, 5.965, 22.165], [-1.474, 2.818, 22.163], [-1.915, 5.02, 23.46], [-0.137, 7.54, 23.46], [1.644, 10.056, 23.468], [0.746, 3.13, 23.457], [2.528, 5.648, 23.455], [4.311, 8.169, 23.459], [-4.59, 6.904, 23.467], [-2.811, 9.421, 23.455], [6.975, 6.278, 23.465], [-2.357, 7.218, 24.774], [-0.584, 9.746, 24.785], [-6.818, 6.584, 24.797], [0.304, 5.332, 24.773], [2.098, 7.856, 24.778], [-4.136, 4.706, 24.792], [2.965, 3.45, 24.772], [4.749, 5.962, 24.779], [-1.47, 2.821, 24.783]]}}, {"contact_face": "(001)", "contact_strains_percent": [3.7, -3.8], "area_angstrom2": 113.3, "formula": "Be63Si88Te65W44", "electron_barrier_eV": 1.75, "hole_barrier_eV": 0.65, "interface_energy_J_per_m2": 2.24, "k_mesh": [4, 2, 1], "largest_force_eV_per_angstrom": 0.109, "relaxation_settled": true, "thickest_mixed_layer_angstrom": 0.0, "contact_atoms": 132, "contact_atoms_over_3.6_angstrom_from_the_semiconductors": 112, "structure_from_the_learned_potential": {"lattice_angstrom": [[-8.005, 5.66, 0.0], [-4.002, -11.32, 0.0], [-3.66, 2.323, 42.959]], "species": ["Si", "Si", "Si", "Si", "Si", "Si", "Si", "Si", "Si", "Si", "Si", "W", "W", "W", "W", "W", "W", "W", "W", "W", "W", "W", "Si", "Si", "Si", "Si", "Si", "Si", "Si", "Si", "Si", "Si", "Si", "Te", "Be", "Be", "Be", "Be", "Te", "Te", "Te", "Te", "Te", "Te", "Te", "Be", "Te", "Be", "Te", "Be", "Be", "Be", "Be", "Be", "Be", "Be", "Be", "Te", "Te", "Te", "Te", "Te", "Te", "Te", "Te", "Te", "Te", "Be", "Be", "Be", "Be", "Be", "Te", "Te", "Te", "Te", "Te", "Be", "Be", "Be", "Be", "Be", "Te", "Te", "Te", "Te", "Te", "Be", "Be", "Be", "Be", "Be", "Te", "Te", "Te", "Te", "Te", "Be", "Be", "Be", "Be", "Be", "Te", "Te", "Te", "Te", "Te", "Be", "Be", "Be", "Be", "Be", "Te", "Te", "Te", "Te", "Te", "Be", "Be", "Be", "Be", "Be", "Te", "Te", "Te", "Te", "Te", "Be", "Be", "Be", "Be", "Be", "Te", "Te", "Te", "Te", "Te", "Be", "Be", "Be", "Be", "Be", "Be", "Be", "Be", "Te", "Be", "Te", "Be", "Te", "Te", "Te", "Te", "Te", "Te", "Te", "Be", "Be", "Be", "Be", "Te", "Si", "Si", "Si", "Si", "Si", "Si", "Si", "Si", "Si", "Si", "Si", "W", "W", "W", "W", "W", "W", "W", "W", "W", "W", "W", "Si", "Si", "Si", "Si", "Si", "Si", "Si", "Si", "Si", "Si", "Si", "Si", "Si", "Si", "Si", "Si", "Si", "Si", "Si", "Si", "Si", "Si", "W", "W", "W", "W", "W", "W", "W", "W", "W", "W", "W", "Si", "Si", "Si", "Si", "Si", "Si", "Si", "Si", "Si", "Si", "Si", "Si", "Si", "Si", "Si", "Si", "Si", "Si", "Si", "Si", "Si", "Si", "W", "W", "W", "W", "W", "W", "W", "W", "W", "W", "W", "Si", "Si", "Si", "Si", "Si", "Si", "Si", "Si", "Si", "Si", "Si"], "cartesian_positions_angstrom": [[-7.364, 3.972, -16.943], [-3.726, -1.164, -16.924], [-6.974, -7.857, -16.924], [-8.073, -0.665, -16.92], [-8.792, -5.278, -16.922], [-4.422, -5.811, -16.907], [-1.17, 0.893, -16.897], [-10.605, -2.712, -16.886], [-6.237, -3.217, -16.883], [-1.888, -3.742, -16.878], [-5.532, 1.395, -16.866], [-5.188, 3.717, -15.709], [-1.551, -1.418, -15.696], [-2.24, -6.066, -15.664], [-5.898, -0.897, -15.66], [-6.593, -5.534, -15.661], [-8.414, -2.986, -15.647], [-4.785, -8.128, -15.647], [-4.066, -3.489, -15.638], [-10.974, -5.03, -15.646], [-7.725, 1.671, -15.629], [-3.358, 1.179, -15.598], [-7.389, 4.006, -14.405], [-7.0, -7.788, -14.392], [-3.727, -1.142, -14.379], [-1.144, 0.877, -14.36], [-8.076, -0.644, -14.367], [-8.781, -5.379, -14.363], [-4.38, -5.819, -14.31], [-10.577, -2.744, -14.273], [-6.213, -3.231, -14.232], [-1.891, -3.721, -14.208], [-5.557, 1.525, -14.168], [-8.21, -6.917, -12.108], [-5.869, 2.549, -12.062], [-1.967, -3.053, -12.02], [-10.233, -2.515, -12.026], [-6.085, -2.779, -12.016], [-4.269, -6.872, -11.88], [-7.915, 3.936, -11.859], [-8.076, -1.337, -11.839], [-3.937, -1.577, -11.831], [-1.987, 1.439, -10.155], [-10.06, -4.183, -10.138], [-6.06, -4.173, -9.999], [-0.031, 0.044, -10.018], [-5.901, 1.347, -9.955], [-8.022, -5.592, -10.003], [-1.991, -4.256, -9.921], [-3.87, 0.004, -9.921], [-4.045, -5.545, -9.914], [-7.976, 0.084, -9.883], [-6.002, -8.567, -8.093], [-10.038, -2.838, -8.036], [-5.978, 2.836, -8.007], [-6.019, -2.806, -7.978], [-1.974, -2.805, -7.97], [-7.994, -7.065, -8.039], [-7.976, 4.258, -8.017], [-4.03, -7.081, -8.004], [-8.022, -1.423, -7.973], [-3.987, -1.44, -7.964], [-6.004, -4.245, -6.004], [-6.004, 1.415, -6.004], [-2.001, -4.245, -6.004], [-6.004, -9.905, -6.004], [-10.006, -4.245, -6.004], [-4.002, 0.0, -6.004], [-8.005, -5.66, -6.004], [0.0, 0.0, -6.004], [-4.002, -5.66, -6.004], [-8.005, 0.0, -6.004], [-4.002, -1.415, -4.002], [-8.005, -7.075, -4.002], [-8.005, 4.245, -4.002], [-4.002, -7.075, -4.002], [-8.005, -1.415, -4.002], [-6.004, -8.49, -4.002], [-6.004, -2.83, -4.002], [-10.006, -2.83, -4.002], [-2.001, -2.83, -4.002], [-6.004, 2.83, -4.002], [-6.004, -9.905, -2.001], [-6.004, -4.245, -2.001], [-10.006, -4.245, -2.001], [-2.001, -4.245, -2.001], [-6.004, 1.415, -2.001], [-4.002, -5.66, -2.001], [-4.002, 0.0, -2.001], [-8.005, 0.0, -2.001], [-4.002, -11.32, -2.001], [-8.005, -5.66, -2.001], [-4.002, -7.075, 0.0], [-4.002, -1.415, 0.0], [-8.005, -1.415, 0.0], [-8.005, 4.245, 0.0], [-8.005, -7.075, 0.0], [-2.001, -2.83, 0.0], [-6.004, -8.49, 0.0], [-6.004, 2.83, 0.0], [-10.006, -2.83, 0.0], [-6.004, -2.83, 0.0], [-2.001, -4.245, 2.001], [-6.004, -9.905, 2.001], [-6.004, 1.415, 2.001], [-10.006, -4.245, 2.001], [-6.004, -4.245, 2.001], [-4.002, -11.32, 2.001], [-4.002, -5.66, 2.001], [-8.005, -5.66, 2.001], [-8.005, 0.0, 2.001], [-4.002, 0.0, 2.001], [-8.005, 4.245, 4.002], [-4.002, -7.075, 4.002], [-8.005, -7.075, 4.002], [-8.005, -1.415, 4.002], [-4.002, -1.415, 4.002], [-10.006, -2.83, 4.002], [-2.001, -2.83, 4.002], [-6.004, -2.83, 4.002], [-6.004, 2.83, 4.002], [-6.004, -8.49, 4.002], [-10.006, -4.245, 6.004], [-2.001, -4.245, 6.004], [-6.004, -4.245, 6.004], [-6.004, 1.415, 6.004], [-6.004, -9.905, 6.004], [-8.005, 0.0, 6.004], [-4.002, -11.32, 6.004], [-4.002, 0.0, 6.004], [-8.005, -5.66, 6.004], [-4.002, -5.66, 6.004], [-7.993, -1.442, 7.963], [-4.026, -7.085, 7.972], [-8.038, -7.082, 8.004], [-3.979, -1.403, 8.017], [-7.999, 4.254, 8.04], [-5.981, -2.807, 7.971], [-10.027, -2.806, 7.976], [-1.981, -2.827, 8.007], [-6.042, -8.5, 8.036], [-6.007, 2.752, 8.095], [-3.986, -5.581, 9.882], [-8.06, -5.543, 9.91], [-7.883, -0.001, 9.921], [-6.003, -4.257, 9.921], [-0.029, 0.068, 10.002], [-1.908, -4.318, 9.954], [-4.042, 0.04, 10.02], [-10.074, -4.171, 9.998], [-2.067, 1.478, 10.14], [-5.999, 1.435, 10.162], [-7.951, -1.582, 11.833], [-4.087, -6.998, 11.843], [-3.922, -1.732, 11.859], [-8.29, -6.865, 11.879], [-10.1, -2.78, 12.017], [-6.249, -8.17, 12.03], [-5.982, -3.057, 12.022], [-1.878, -3.12, 12.059], [-8.227, 4.402, 12.104], [-1.577, -4.136, 14.166], [-5.913, -3.717, 14.207], [-10.232, -3.226, 14.23], [-6.592, -8.401, 14.268], [-8.402, -5.821, 14.307], [-0.794, 0.275, 14.36], [-4.093, -6.305, 14.365], [-5.165, 0.876, 14.358], [-7.751, -1.144, 14.375], [-7.022, 3.54, 14.389], [-3.407, -1.659, 14.401], [-7.38, 1.183, 15.599], [-3.744, -3.985, 15.634], [-2.987, 0.634, 15.644], [-8.087, -3.483, 15.64], [-4.803, 3.199, 15.645], [-4.43, -8.642, 15.648], [-10.613, -5.528, 15.659], [-9.92, -0.89, 15.657], [-6.261, -6.059, 15.663], [-5.573, -1.413, 15.694], [-1.205, -1.94, 15.709], [-9.555, 1.401, 16.864], [-5.911, -3.737, 16.878], [-10.259, -3.211, 16.881], [-6.622, -8.367, 16.883], [-5.19, 0.899, 16.899], [-8.443, -5.804, 16.904], [-0.806, 0.388, 16.918], [-4.091, -6.319, 16.916], [-6.993, 3.469, 16.921], [-7.748, -1.157, 16.92], [-3.382, -1.682, 16.94], [-4.445, -8.625, 18.204], [-2.998, 0.644, 18.208], [-1.184, -1.941, 18.224], [-3.732, -3.998, 18.204], [-6.271, -6.051, 18.209], [-4.806, 3.21, 18.202], [-5.558, -1.424, 18.218], [-8.09, -3.483, 18.204], [-10.63, -5.529, 18.209], [-7.378, 1.159, 18.196], [-9.917, -0.901, 18.208], [-4.091, -6.306, 19.528], [-6.634, -8.366, 19.524], [-0.814, 0.384, 19.527], [-3.369, -1.672, 19.532], [-5.913, -3.734, 19.529], [-8.454, -5.794, 19.527], [-5.188, 0.902, 19.52], [-7.735, -1.155, 19.526], [-10.273, -3.217, 19.527], [-6.998, 3.472, 19.524], [-9.554, 1.413, 19.526], [-4.452, -8.623, 20.811], [-3.001, 0.641, 20.808], [-1.18, -1.933, 20.815], [-3.729, -3.991, 20.81], [-6.272, -6.051, 20.814], [-4.816, 3.213, 20.811], [-5.55, -1.419, 20.815], [-8.092, -3.478, 20.812], [-10.636, -5.535, 20.812], [-7.368, 1.156, 20.806], [-9.913, -0.904, 20.815], [-4.089, -6.308, 22.148], [-6.638, -8.366, 22.144], [-0.816, 0.382, 22.143], [-3.366, -1.675, 22.147], [-5.911, -3.736, 22.143], [-8.454, -5.794, 22.148], [-5.188, 0.898, 22.14], [-7.731, -1.16, 22.146], [-10.274, -3.22, 22.144], [-7.003, 3.47, 22.148], [-9.552, 1.412, 22.141], [-3.729, -3.99, 23.432], [-6.271, -6.051, 23.434], [-4.454, -8.621, 23.432], [-3.006, 0.644, 23.426], [-5.551, -1.417, 23.43], [-8.092, -3.477, 23.434], [-4.824, 3.216, 23.438], [-7.372, 1.161, 23.432], [-9.911, -0.901, 23.432], [-10.637, -5.534, 23.436], [-1.186, -1.932, 23.433], [-4.082, -6.308, 24.752], [-6.638, -8.358, 24.745], [-0.821, 0.376, 24.732], [-3.369, -1.68, 24.752], [-5.908, -3.733, 24.746], [-8.446, -5.794, 24.753], [-5.195, 0.895, 24.737], [-7.727, -1.166, 24.752], [-10.268, -3.211, 24.746], [-7.014, 3.476, 24.758], [-9.554, 1.416, 24.746]]}, "structure_relaxed_in_r2scan": {"lattice_angstrom": [[-8.005, 5.66, 0.0], [-4.002, -11.32, 0.0], [-3.659, 2.326, 42.937]], "species": ["Si", "Si", "Si", "Si", "Si", "Si", "Si", "Si", "Si", "Si", "Si", "W", "W", "W", "W", "W", "W", "W", "W", "W", "W", "W", "Si", "Si", "Si", "Si", "Si", "Si", "Si", "Si", "Si", "Si", "Si", "Te", "Be", "Be", "Be", "Be", "Te", "Te", "Te", "Te", "Te", "Te", "Te", "Be", "Te", "Be", "Te", "Be", "Be", "Be", "Be", "Be", "Be", "Be", "Be", "Te", "Te", "Te", "Te", "Te", "Te", "Te", "Te", "Te", "Te", "Be", "Be", "Be", "Be", "Be", "Te", "Te", "Te", "Te", "Te", "Be", "Be", "Be", "Be", "Be", "Te", "Te", "Te", "Te", "Te", "Be", "Be", "Be", "Be", "Be", "Te", "Te", "Te", "Te", "Te", "Be", "Be", "Be", "Be", "Be", "Te", "Te", "Te", "Te", "Te", "Be", "Be", "Be", "Be", "Be", "Te", "Te", "Te", "Te", "Te", "Be", "Be", "Be", "Be", "Be", "Te", "Te", "Te", "Te", "Te", "Be", "Be", "Be", "Be", "Be", "Te", "Te", "Te", "Te", "Te", "Be", "Be", "Be", "Be", "Be", "Be", "Be", "Be", "Te", "Be", "Te", "Be", "Te", "Te", "Te", "Te", "Te", "Te", "Te", "Be", "Be", "Be", "Be", "Te", "Si", "Si", "Si", "Si", "Si", "Si", "Si", "Si", "Si", "Si", "Si", "W", "W", "W", "W", "W", "W", "W", "W", "W", "W", "W", "Si", "Si", "Si", "Si", "Si", "Si", "Si", "Si", "Si", "Si", "Si", "Si", "Si", "Si", "Si", "Si", "Si", "Si", "Si", "Si", "Si", "Si", "W", "W", "W", "W", "W", "W", "W", "W", "W", "W", "W", "Si", "Si", "Si", "Si", "Si", "Si", "Si", "Si", "Si", "Si", "Si", "Si", "Si", "Si", "Si", "Si", "Si", "Si", "Si", "Si", "Si", "Si", "W", "W", "W", "W", "W", "W", "W", "W", "W", "W", "W", "Si", "Si", "Si", "Si", "Si", "Si", "Si", "Si", "Si", "Si", "Si"], "cartesian_positions_angstrom": [[-7.363, 3.941, -16.941], [-3.715, -1.169, -16.915], [-6.965, -7.856, -16.913], [-8.081, -0.709, -16.919], [-8.8, -5.309, -16.898], [-4.422, -5.812, -16.901], [-1.164, 0.863, -16.853], [-10.606, -2.753, -16.865], [-6.204, -3.188, -16.871], [-1.87, -3.8, -16.876], [-5.507, 1.398, -16.866], [-5.179, 3.692, -15.707], [-1.545, -1.509, -15.714], [-2.243, -6.105, -15.649], [-5.895, -0.869, -15.645], [-6.602, -5.485, -15.624], [-8.389, -3.014, -15.647], [-4.783, -8.076, -15.656], [-4.034, -3.493, -15.625], [-10.97, -5.05, -15.571], [-7.699, 1.606, -15.625], [-3.342, 1.14, -15.528], [-7.365, 3.918, -14.414], [-7.026, -7.763, -14.381], [-3.752, -1.158, -14.37], [-1.14, 0.869, -14.316], [-8.09, -0.684, -14.357], [-8.776, -5.474, -14.286], [-4.377, -5.787, -14.301], [-10.538, -2.833, -14.243], [-6.154, -3.175, -14.206], [-1.869, -3.903, -14.171], [-5.539, 1.586, -14.11], [-8.18, -6.944, -12.065], [-5.869, 2.539, -12.014], [-1.955, -3.097, -12.017], [-10.218, -2.541, -12.032], [-6.066, -2.76, -11.991], [-4.22, -6.834, -11.914], [-7.926, 3.938, -11.877], [-8.071, -1.332, -11.842], [-3.914, -1.564, -11.832], [-1.991, 1.469, -10.135], [-10.071, -4.185, -10.13], [-6.065, -4.176, -9.993], [-0.042, 0.06, -10.009], [-5.914, 1.343, -9.928], [-8.036, -5.579, -9.975], [-2.0, -4.268, -9.911], [-3.877, 0.028, -9.915], [-4.062, -5.546, -9.908], [-7.985, 0.081, -9.874], [-6.004, -8.549, -8.071], [-10.039, -2.835, -8.035], [-5.984, 2.844, -7.996], [-6.016, -2.803, -7.978], [-1.98, -2.806, -7.969], [-8.0, -7.062, -8.027], [-7.987, 4.258, -8.023], [-4.032, -7.079, -8.003], [-8.023, -1.428, -7.975], [-3.985, -1.434, -7.974], [-6.004, -4.245, -6.004], [-6.004, 1.415, -6.004], [-2.001, -4.245, -6.004], [-6.004, -9.905, -6.004], [-10.006, -4.245, -6.004], [-4.002, 0.0, -6.004], [-8.005, -5.66, -6.004], [0.0, 0.0, -6.004], [-4.002, -5.66, -6.004], [-8.005, 0.0, -6.004], [-4.002, -1.415, -4.002], [-8.005, -7.075, -4.002], [-8.005, 4.245, -4.002], [-4.002, -7.075, -4.002], [-8.005, -1.415, -4.002], [-6.004, -8.49, -4.002], [-6.004, -2.83, -4.002], [-10.006, -2.83, -4.002], [-2.001, -2.83, -4.002], [-6.004, 2.83, -4.002], [-6.004, -9.905, -2.001], [-6.004, -4.245, -2.001], [-10.006, -4.245, -2.001], [-2.001, -4.245, -2.001], [-6.004, 1.415, -2.001], [-4.002, -5.66, -2.001], [-4.002, 0.0, -2.001], [-8.005, 0.0, -2.001], [-4.002, -11.32, -2.001], [-8.005, -5.66, -2.001], [-4.002, -7.075, 0.0], [-4.002, -1.415, 0.0], [-8.005, -1.415, 0.0], [-8.005, 4.245, 0.0], [-8.005, -7.075, 0.0], [-2.001, -2.83, 0.0], [-6.004, -8.49, 0.0], [-6.004, 2.83, 0.0], [-10.006, -2.83, 0.0], [-6.004, -2.83, 0.0], [-2.001, -4.245, 2.001], [-6.004, -9.905, 2.001], [-6.004, 1.415, 2.001], [-10.006, -4.245, 2.001], [-6.004, -4.245, 2.001], [-4.002, -11.32, 2.001], [-4.002, -5.66, 2.001], [-8.005, -5.66, 2.001], [-8.005, 0.0, 2.001], [-4.002, 0.0, 2.001], [-8.005, 4.245, 4.002], [-4.002, -7.075, 4.002], [-8.005, -7.075, 4.002], [-8.005, -1.415, 4.002], [-4.002, -1.415, 4.002], [-10.006, -2.83, 4.002], [-2.001, -2.83, 4.002], [-6.004, -2.83, 4.002], [-6.004, 2.83, 4.002], [-6.004, -8.49, 4.002], [-10.006, -4.245, 6.004], [-2.001, -4.245, 6.004], [-6.004, -4.245, 6.004], [-6.004, 1.415, 6.004], [-6.004, -9.905, 6.004], [-8.005, 0.0, 6.004], [-4.002, -11.32, 6.004], [-4.002, 0.0, 6.004], [-8.005, -5.66, 6.004], [-4.002, -5.66, 6.004], [-7.993, -1.434, 7.974], [-4.027, -7.088, 7.975], [-8.04, -7.078, 8.003], [-3.989, -1.401, 8.023], [-8.004, 4.259, 8.028], [-5.987, -2.805, 7.969], [-10.024, -2.803, 7.979], [-1.986, -2.815, 7.995], [-6.042, -8.496, 8.036], [-6.009, 2.771, 8.072], [-3.993, -5.578, 9.874], [-8.073, -5.544, 9.907], [-7.889, 0.029, 9.915], [-6.011, -4.266, 9.91], [-0.041, 0.081, 9.977], [-1.922, -4.316, 9.927], [-4.056, 0.06, 10.009], [-10.078, -4.175, 9.994], [-2.077, 1.475, 10.132], [-6.003, 1.471, 10.137], [-7.931, -1.561, 11.832], [-4.083, -6.988, 11.844], [-3.936, -1.72, 11.876], [-8.236, -6.832, 11.912], [-10.084, -2.758, 11.991], [-6.229, -8.199, 12.034], [-5.972, -3.092, 12.016], [-1.883, -3.125, 12.015], [-8.195, 4.372, 12.066], [-1.558, -4.08, 14.11], [-5.89, -3.888, 14.173], [-10.175, -3.176, 14.205], [-6.558, -8.482, 14.246], [-8.403, -5.78, 14.299], [-0.79, 0.186, 14.283], [-4.106, -6.335, 14.359], [-5.162, 0.882, 14.316], [-7.774, -1.153, 14.37], [-7.039, 3.566, 14.381], [-3.378, -1.733, 14.414], [-7.362, 1.147, 15.528], [-3.717, -4.045, 15.624], [-2.984, 0.62, 15.57], [-8.058, -3.488, 15.625], [-4.802, 3.256, 15.657], [-4.406, -8.664, 15.65], [-10.625, -5.478, 15.623], [-9.916, -0.862, 15.644], [-6.266, -6.094, 15.65], [-5.567, -1.499, 15.712], [-1.194, -1.964, 15.706], [-9.53, 1.403, 16.865], [-5.892, -3.79, 16.876], [-10.227, -3.181, 16.872], [-6.623, -8.403, 16.866], [-5.185, 0.873, 16.852], [-8.445, -5.802, 16.903], [-0.815, 0.359, 16.897], [-4.099, -6.361, 16.919], [-6.983, 3.472, 16.914], [-7.737, -1.162, 16.913], [-3.379, -1.709, 16.938], [-4.441, -8.641, 18.201], [-2.994, 0.628, 18.191], [-1.173, -1.946, 18.223], [-3.719, -4.014, 18.208], [-6.271, -6.072, 18.209], [-4.797, 3.198, 18.188], [-5.548, -1.44, 18.208], [-8.075, -3.488, 18.203], [-10.627, -5.536, 18.208], [-7.356, 1.148, 18.184], [-9.906, -0.908, 18.21], [-4.08, -6.323, 19.521], [-6.627, -8.389, 19.509], [-0.806, 0.37, 19.515], [-3.357, -1.689, 19.518], [-5.903, -3.761, 19.521], [-8.445, -5.801, 19.523], [-5.176, 0.89, 19.502], [-7.724, -1.167, 19.512], [-10.264, -3.227, 19.511], [-6.988, 3.454, 19.508], [-9.539, 1.397, 19.511], [-4.446, -8.636, 20.802], [-2.996, 0.627, 20.794], [-1.168, -1.945, 20.803], [-3.718, -4.01, 20.8], [-6.266, -6.068, 20.806], [-4.806, 3.203, 20.803], [-5.541, -1.435, 20.801], [-8.084, -3.489, 20.802], [-10.627, -5.543, 20.801], [-7.354, 1.142, 20.794], [-9.902, -0.914, 20.807], [-4.083, -6.321, 22.141], [-6.632, -8.379, 22.138], [-0.805, 0.371, 22.133], [-3.356, -1.693, 22.136], [-5.903, -3.751, 22.134], [-8.445, -5.804, 22.142], [-5.178, 0.883, 22.129], [-7.719, -1.171, 22.137], [-10.266, -3.229, 22.137], [-6.988, 3.458, 22.139], [-9.537, 1.403, 22.13], [-3.715, -4.006, 23.419], [-6.263, -6.074, 23.432], [-4.445, -8.634, 23.425], [-2.994, 0.626, 23.415], [-5.54, -1.442, 23.414], [-8.083, -3.483, 23.418], [-4.812, 3.203, 23.433], [-7.359, 1.15, 23.422], [-9.9, -0.911, 23.429], [-10.628, -5.551, 23.43], [-1.171, -1.947, 23.422], [-4.077, -6.325, 24.738], [-6.634, -8.376, 24.745], [-0.811, 0.372, 24.713], [-3.356, -1.698, 24.727], [-5.907, -3.758, 24.729], [-8.437, -5.806, 24.752], [-5.184, 0.879, 24.727], [-7.711, -1.173, 24.736], [-10.264, -3.218, 24.73], [-6.992, 3.464, 24.751], [-9.542, 1.407, 24.727]]}}], "notes_on_the_results": {"notes": ["in cell 2 the two interfaces together are rich in the semiconductor's anions, as the search could choose among a face's endings and add atoms; a real contact with fewer to draw on could have another barrier", "the search could add or remove atoms at the chemical potentials given, as if from a reservoir, and the interface energy includes what that gained; had the two crystals been their only source, with pure elements left over, the same cells would give 2.29 J/m², or less if those elements reacted in turn"]}, "run_times": ["structure search with the learned potential PET-MAD, 6 runs (183 to 260 atoms): 620 to 1,226 s each on 16 vCPUs (AMD EPYC, Intel Xeon).", "r²SCAN relaxation in our DFT code, 3 runs (192 to 210 atoms): 250 to 375 s each on 16 vCPUs (AMD EPYC, Intel Xeon).", "r²SCAN single point in our DFT code (192 atoms): 739 s on 16 vCPUs (AMD EPYC).", "r²SCAN single point in our DFT code (198 atoms): 269 s on 16 vCPUs (AMD EPYC).", "r²SCAN single point in our DFT code, 2 runs (210 to 260 atoms): 168 to 210 s each on 60 vCPUs (Intel Xeon).", "r²SCAN relaxation in our DFT code (260 atoms): 460 s on 60 vCPUs (Intel Xeon)."]}